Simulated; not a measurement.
{"material": "amorphous Mg₀.₆Al₀.₄O₁.₂ on Si", "family": "amorphous insulators on silicon, germanium and other cubic channels", "design": {"channel": "Si", "host": "Mg", "guest": "Al", "share": 0.4, "nitrogen": 0}, "what": "one cell of amorphous Mg₀.₆Al₀.₄O₁.₂", "formula": "Al24Mg36O72", "method": "Quenched from the melt with the learned potential PET-MAD, which also gave the vibrations, and relaxed with its cell in r²SCAN (our DFT code). The gap with vibrations is from one snapshot, so its difference from the gap at rest is noisy. A gap is at Γ. It passes over one filled level for every 20 anions, and up to as many empty ones that are spread over fewer than ten atoms. The optical permittivity is from r²SCAN in VASP.", "check_against_measurements": {"summary": "This method failed its check, against internal photoemission from one group on 12 channels and photoemission from seven groups on silicon. Between channels, a change in the insulator's conduction edge over the channel's valence edge was 0.68 eV off (root mean square), where 0.5 was allowed and predicting no change gives 0.70. A change of insulator was 0.69 eV off for electrons, against 0.64, and 0.87 for holes, against 0.92. Without silica, both were about twice as far off as predicting no change. Against internal photoemission, the conduction edges of insulators other than silica lay 0.5 eV too low on silicon, on average, and 0.5 eV too high on germanium. Barriers for holes were 0.7 eV too high on average, and Al₂O₃'s and HfO₂'s on silicon 0.9 to 2.3 eV too high. Nine of the alloy channels weren't compared, SiGe among them. The channel's gap, which the barrier for electrons subtracts, is unchecked, as are the density, the permittivity and the bonds.", "properties": {}}, "caveats": ["By our own rule, a cell is partly crystallised if its cations' strongest Bragg peak is over half a perfect crystal's. Glassy ones have 0.15 to 0.4 of it, and some lie between.", "The hybrid's gaps of these glasses can miss those of real films by about 2 eV either way. Silica's is 9.9 eV against a measured 8.9 (Afanas'ev and Stesmans, 2000)."], "quench_ps": 14.7, "partly_crystallised": false, "density_g_cm3": 2.844, "optical_permittivity_zz": 2.712, "gap_ev": {"r2scan": 3.827, "hse06": 4.848, "dielectric_dependent_pbe0": 6.719, "dielectric_dependent_pbe0_with_vibrations": 6.356}, "cations": {"Al": {"anions_around": 4.125, "median_bond_angstrom": 1.771}, "Mg": {"anions_around": 4.611, "median_bond_angstrom": 2.028}}, "largest_force_left_ev_angstrom": 0.033, "structure_from_learned_potential": {"lattice_angstrom": [[11.688, 0.0, 0.0], [0.0, 11.688, 0.0], [0.0, 0.0, 11.688]], "sites_fractional": [["Mg", 0.7905, 0.8434, 0.623], ["O", 0.9435, 0.6081, 0.1356], ["Al", 0.0467, 0.6684, 0.0469], ["O", 0.3444, 0.4989, 0.8738], ["O", 0.6109, 0.3585, 0.9937], ["O", 0.8851, 0.9195, 0.7683], ["Mg", 0.42, 0.0637, 0.8511], ["O", 0.2214, 0.7812, 0.4061], ["O", 0.8831, 0.9583, 0.5095], ["Al", 0.352, 0.0312, 0.5841], ["Mg", 0.6066, 0.0042, 0.7107], ["O", 0.793, 0.5035, 0.4137], ["Al", 0.2728, 0.857, 0.7808], ["Mg", 0.8261, 0.7814, 0.8695], ["Mg", 0.681, 0.1111, 0.2477], ["Al", 0.073, 0.5018, 0.6304], ["Al", 0.4746, 0.2395, 0.6564], ["O", 0.125, 0.8709, 0.791], ["O", 0.9724, 0.6892, 0.3977], ["Mg", 0.2828, 0.3891, 0.7518], ["O", 0.8035, 0.2786, 0.5507], ["Al", 0.1438, 0.2215, 0.2623], ["Al", 0.6215, 0.9453, 0.0021], ["Al", 0.3989, 0.598, 0.7569], ["Al", 0.1197, 0.6663, 0.4147], ["O", 0.2833, 0.9086, 0.6391], ["O", 0.838, 0.325, 0.798], ["Mg", 0.5137, 0.3579, 0.3828], ["O", 0.3345, 0.9171, 0.2172], ["O", 0.4878, 0.6897, 0.8513], ["O", 0.1241, 0.2533, 0.9362], ["Al", 0.8856, 0.4719, 0.135], ["O", 0.3996, 0.978, 0.4521], ["O", 0.9186, 0.3821, 0.2546], ["Mg", 0.0395, 0.4228, 0.3628], ["O", 0.4106, 0.6781, 0.5119], ["O", 0.7477, 0.104, 0.7046], ["O", 0.6088, 0.3018, 0.6834], ["O", 0.3083, 0.7129, 0.0128], ["Mg", 0.6845, 0.5411, 0.2901], ["Al", 0.287, 0.565, 0.997], ["Mg", 0.8986, 0.0449, 0.6485], ["Mg", 0.5799, 0.7162, 0.5581], ["O", 0.0004, 0.5663, 0.7444], ["O", 0.2514, 0.0778, 0.8164], ["Mg", 0.2654, 0.7398, 0.5778], ["Mg", 0.2684, 0.7646, 0.1709], ["Mg", 0.6454, 0.337, 0.1677], ["O", 0.5371, 0.5936, 0.0488], ["O", 0.8562, 0.1326, 0.3351], ["O", 0.2732, 0.1456, 0.2868], ["O", 0.3423, 0.4348, 0.3841], ["O", 0.3779, 0.1682, 0.9981], ["O", 0.024, 0.1437, 0.6793], ["Mg", 0.0912, 0.9454, 0.1593], ["Al", 0.8391, 0.4249, 0.5318], ["Mg", 0.1515, 0.0357, 0.6939], ["O", 0.3547, 0.4966, 0.6447], ["O", 0.3999, 0.2765, 0.7814], ["O", 0.1332, 0.3714, 0.6841], ["O", 0.5947, 0.0312, 0.8807], ["Mg", 0.6154, 0.4599, 0.6246], ["O", 0.7369, 0.4835, 0.133], ["Mg", 0.3268, 0.0716, 0.1432], ["O", 0.7665, 0.689, 0.2885], ["Mg", 0.4636, 0.3074, 0.9309], ["Al", 0.2544, 0.4633, 0.2617], ["Mg", 0.9977, 0.2485, 0.8118], ["O", 0.7598, 0.8967, 0.9692], ["Mg", 0.097, 0.2484, 0.5698], ["Mg", 0.9311, 0.7393, 0.2409], ["O", 0.0769, 0.9925, 0.3245], ["O", 0.1243, 0.2775, 0.4039], ["Al", 0.5489, 0.9513, 0.4569], ["O", 0.099, 0.7725, 0.1488], ["O", 0.9715, 0.9666, 0.0489], ["O", 0.1736, 0.3551, 0.1933], ["O", 0.2778, 0.704, 0.7495], ["O", 0.5497, 0.5964, 0.6866], ["O", 0.7186, 0.5698, 0.8881], ["O", 0.5482, 0.49, 0.4789], ["O", 0.9841, 0.737, 0.9256], ["Mg", 0.7287, 0.1811, 0.442], ["O", 0.5426, 0.4625, 0.2442], ["Al", 0.4278, 0.779, 0.9514], ["Al", 0.7516, 0.2572, 0.6937], ["Al", 0.9313, 0.9964, 0.3697], ["Mg", 0.852, 0.4962, 0.7926], ["O", 0.7746, 0.4925, 0.6459], ["O", 0.1439, 0.6189, 0.5584], ["O", 0.9286, 0.3952, 0.0143], ["O", 0.9882, 0.4357, 0.5225], ["O", 0.8987, 0.1469, 0.9162], ["Al", 0.8299, 0.6483, 0.4224], ["Mg", 0.5019, 0.8539, 0.2021], ["O", 0.655, 0.0357, 0.4007], ["Al", 0.6489, 0.5074, 0.0087], ["O", 0.4639, 0.0842, 0.6738], ["O", 0.6506, 0.9899, 0.1444], ["Al", 0.233, 0.1483, 0.9448], ["O", 0.0225, 0.1861, 0.1808], ["O", 0.4146, 0.6966, 0.2356], ["O", 0.5229, 0.8432, 0.0417], ["Al", 0.6262, 0.6562, 0.8007], ["Mg", 0.7254, 0.8411, 0.3571], ["O", 0.441, 0.2605, 0.5124], ["O", 0.8638, 0.8982, 0.2705], ["Al", 0.8902, 0.2355, 0.2284], ["O", 0.3803, 0.8976, 0.8722], ["O", 0.7143, 0.7624, 0.7525], ["Mg", 0.0903, 0.6963, 0.7938], ["O", 0.7452, 0.7368, 0.5058], ["O", 0.2353, 0.1232, 0.5581], ["Mg", 0.0076, 0.9068, 0.898], ["Mg", 0.0954, 0.3853, 0.0389], ["Mg", 0.2953, 0.2357, 0.4369], ["Mg", 0.0192, 0.1262, 0.028], ["Mg", 0.2434, 0.9765, 0.3597], ["O", 0.5542, 0.8332, 0.3613], ["Mg", 0.8228, 0.9472, 0.1157], ["O", 0.5949, 0.8923, 0.589], ["Al", 0.4639, 0.5689, 0.1733], ["O", 0.7739, 0.2207, 0.1318], ["O", 0.6339, 0.2576, 0.3178], ["Mg", 0.8082, 0.2811, 0.9694], ["Al", 0.4035, 0.5236, 0.5035], ["O", 0.1368, 0.5528, 0.0008], ["O", 0.1473, 0.5509, 0.3205], ["O", 0.1819, 0.0595, 0.058], ["Mg", 0.7915, 0.0335, 0.8599], ["O", 0.3289, 0.5081, 0.1347], ["Mg", 0.3917, 0.7741, 0.3802]]}, "structure_after_r2scan": {"lattice_angstrom": [[11.799, -0.111, -0.035], [-0.111, 11.25, 0.372], [-0.035, 0.372, 11.775]], "sites_fractional": [["Mg", 0.7473, 0.875, 0.5981], ["O", 0.9521, 0.6123, 0.1487], ["Al", 0.0553, 0.6669, 0.0553], ["O", 0.346, 0.4735, 0.879], ["O", 0.5935, 0.3872, 0.9924], ["O", 0.9044, 0.9153, 0.7935], ["Mg", 0.4284, 0.0804, 0.8534], ["O", 0.2064, 0.8011, 0.41], ["O", 0.8854, 0.9684, 0.5126], ["Al", 0.3542, 0.0319, 0.5886], ["Mg", 0.5668, 0.9378, 0.7412], ["O", 0.7868, 0.5094, 0.4135], ["Al", 0.2945, 0.8306, 0.7883], ["Mg", 0.8222, 0.7778, 0.8768], ["Mg", 0.681, 0.1128, 0.2479], ["Al", 0.072, 0.4985, 0.6294], ["Al", 0.4828, 0.2343, 0.6578], ["O", 0.1513, 0.8421, 0.8247], ["O", 0.9671, 0.6951, 0.3942], ["Mg", 0.2832, 0.3684, 0.7506], ["O", 0.7986, 0.2805, 0.5491], ["Al", 0.1285, 0.2035, 0.2739], ["Al", 0.6191, 0.9504, 0.0117], ["Al", 0.4117, 0.5818, 0.7486], ["Al", 0.1141, 0.6718, 0.4133], ["O", 0.2783, 0.9064, 0.649], ["O", 0.8379, 0.3179, 0.792], ["Mg", 0.5174, 0.3594, 0.3808], ["O", 0.339, 0.923, 0.2264], ["O", 0.5062, 0.6487, 0.8525], ["O", 0.1233, 0.25, 0.9364], ["Al", 0.8801, 0.4812, 0.128], ["O", 0.3931, 0.9878, 0.4546], ["O", 0.9074, 0.3889, 0.2521], ["Mg", 0.034, 0.4215, 0.3589], ["O", 0.3904, 0.6726, 0.4963], ["O", 0.7577, 0.0871, 0.6979], ["O", 0.6147, 0.3016, 0.682], ["O", 0.3234, 0.7067, 0.9865], ["Mg", 0.6871, 0.5464, 0.2821], ["Al", 0.2867, 0.5542, 0.9896], ["Mg", 0.9123, 0.0283, 0.6606], ["Mg", 0.5628, 0.7074, 0.5159], ["O", 0.0049, 0.5552, 0.7453], ["O", 0.2601, 0.0646, 0.8432], ["Mg", 0.2615, 0.7407, 0.5773], ["Mg", 0.2913, 0.7868, 0.1283], ["Mg", 0.6385, 0.3462, 0.1586], ["O", 0.546, 0.633, 0.0547], ["O", 0.8512, 0.1397, 0.3324], ["O", 0.2721, 0.1538, 0.2973], ["O", 0.3377, 0.4279, 0.3826], ["O", 0.376, 0.1822, 0.0114], ["O", 0.0354, 0.1308, 0.6938], ["Mg", 0.0986, 0.9394, 0.1708], ["Al", 0.8409, 0.4304, 0.5326], ["Mg", 0.167, 0.0269, 0.7154], ["O", 0.3719, 0.4752, 0.6452], ["O", 0.4101, 0.2611, 0.7854], ["O", 0.1346, 0.3635, 0.6833], ["O", 0.5983, 0.0427, 0.8887], ["Mg", 0.6218, 0.4654, 0.6114], ["O", 0.7345, 0.5019, 0.1226], ["Mg", 0.3297, 0.0898, 0.1594], ["O", 0.7597, 0.703, 0.2831], ["Mg", 0.4508, 0.3289, 0.9311], ["Al", 0.2482, 0.4657, 0.2608], ["Mg", 1.0, 0.2437, 0.8102], ["O", 0.7515, 0.8897, 0.9818], ["Mg", 0.1011, 0.2387, 0.5743], ["Mg", 0.9182, 0.7449, 0.2378], ["O", 0.0773, 0.0255, 0.3221], ["O", 0.1108, 0.2681, 0.4086], ["Al", 0.5363, 0.9499, 0.4546], ["O", 0.1274, 0.773, 0.135], ["O", 0.9798, 0.9499, 0.0584], ["O", 0.1621, 0.3559, 0.2026], ["O", 0.2967, 0.683, 0.7406], ["O", 0.5567, 0.608, 0.6661], ["O", 0.7304, 0.593, 0.8779], ["O", 0.545, 0.5035, 0.4681], ["O", 0.9765, 0.7206, 0.9355], ["Mg", 0.7312, 0.1773, 0.4429], ["O", 0.5439, 0.468, 0.2385], ["Al", 0.4641, 0.7509, 0.9513], ["Al", 0.7518, 0.244, 0.6911], ["Al", 0.9313, 0.0067, 0.3719], ["Mg", 0.8538, 0.4957, 0.7891], ["O", 0.7796, 0.5062, 0.6407], ["O", 0.1439, 0.6174, 0.5548], ["O", 0.9216, 0.4047, 0.011], ["O", 0.9875, 0.4382, 0.5208], ["O", 0.8948, 0.1388, 0.9276], ["Al", 0.8225, 0.6602, 0.4224], ["Mg", 0.503, 0.861, 0.2043], ["O", 0.6568, 0.0247, 0.4007], ["Al", 0.6457, 0.5352, 0.9995], ["O", 0.4666, 0.0743, 0.6786], ["O", 0.6499, 0.9776, 0.1588], ["Al", 0.2366, 0.1476, 0.958], ["O", 0.0131, 0.1994, 0.1682], ["O", 0.4068, 0.7004, 0.2258], ["O", 0.4992, 0.8632, 0.0426], ["Al", 0.6341, 0.6663, 0.7763], ["Mg", 0.7136, 0.8581, 0.3408], ["O", 0.4467, 0.2605, 0.5139], ["O", 0.869, 0.911, 0.2717], ["Al", 0.8829, 0.2423, 0.2187], ["O", 0.4307, 0.8701, 0.8358], ["O", 0.6954, 0.8072, 0.7596], ["Mg", 0.0901, 0.672, 0.822], ["O", 0.735, 0.7495, 0.4955], ["O", 0.2414, 0.1321, 0.5722], ["Mg", 0.0214, 0.8905, 0.9105], ["Mg", 0.0841, 0.3717, 0.0488], ["Mg", 0.2958, 0.2457, 0.4382], ["Mg", 0.0217, 0.1184, 0.0301], ["Mg", 0.2413, 0.9815, 0.3682], ["O", 0.5403, 0.8279, 0.3649], ["Mg", 0.8275, 0.9562, 0.1118], ["O", 0.573, 0.8812, 0.5851], ["Al", 0.4616, 0.5757, 0.169], ["O", 0.764, 0.225, 0.1264], ["O", 0.6313, 0.2579, 0.314], ["Mg", 0.8122, 0.2782, 0.9649], ["Al", 0.398, 0.5155, 0.4984], ["O", 0.1377, 0.5532, 0.9934], ["O", 0.1483, 0.5569, 0.3224], ["O", 0.1842, 0.0633, 0.0787], ["Mg", 0.7898, 0.0243, 0.8568], ["O", 0.331, 0.5039, 0.1314], ["Mg", 0.3667, 0.777, 0.3622]]}, "run_times": ["r²SCAN and HSE06 on the channel's crystal in our DFT code (8 atoms): 26 s on 16 vCPUs (Intel Xeon).", "melt, quench and vibrations of the glass with PET-MAD, 6 runs (132 atoms): 1,480 to 3,333 s each on 4 vCPUs (AMD EPYC, Intel Xeon).", "r²SCAN relaxation of the glass in our DFT code, 6 runs (132 atoms): 103 to 296 s each on 16 vCPUs (AMD EPYC).", "levels of the glass in our DFT code, once with HSE06 and twice with dielectric-dependent PBE0, 6 runs (132 atoms): 271 to 443 s each on 16 vCPUs (AMD EPYC).", "melt and quench of the insulator on the channel with PET-MAD, 10 runs (247 atoms): 664 to 3,543 s each on 16 vCPUs (AMD EPYC, Intel Xeon).", "r²SCAN relaxation of the stack in our DFT code, 10 runs (247 atoms): 98 to 469 s each on 16 vCPUs (AMD EPYC, Intel Xeon)."]}